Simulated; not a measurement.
{"formula": "Zr9V4S", "space_group": "Cmcm", "property": "phonon spectrum", "method": {"name": "harmonic phonons by finite displacements in r²SCAN", "program": "The DFT code for the forces and phonopy 4.13 for the interpolation, with our own scripts for the force constants and sums", "known_error": "In our tests on crystals that r²SCAN makes magnetic metals, the highest optical frequency at Γ, without any longitudinal shift, was typically 4% from the measured one and at worst 19% (12 crystals), but it gave a stable ferromagnet (hcp Co) a large imaginary mode in two programs."}, "notes": ["The force constants are from frozen waves at 6 distinct wavevectors, on a superlattice that is at least 16 Å across.", "The k-mesh stands for a supercell 46 Å across, and not the 48 or more that we aim at in a metal, to keep within our limits on one calculation's memory and time.", "The electrons are smeared by 0.15 eV, which weakens any anomaly that comes from the Fermi surface.", "The sums over the modes are given whether or not the crystal survives to each temperature, and leave out anharmonicity, thermal expansion, the electrons' part and the spins' part.", "The k-points can move a metal's low modes far: in our tests a denser mesh raised one by half in one metal, and made a large imaginary one real in another.", "The spectrum is that of this magnetic state, and weak moments that the real metal lacks could hide an instability.", "An instability that the Fermi surface causes between the calculated wavevectors could be missed, as could a weak one to a uniform strain.", "The Debye temperature is that of a Debye spectrum with the same mean frequency, and can lie far from the usual one, which rests on the sound waves.", "The dispersion's lines are in the reciprocal axes of the conventional cell, and run from Γ up to the wave that doubles the primitive cell. A point with * is interpolated, which is least sure for the lowest branches, and can make a real mode imaginary.", "Wavevectors q are in the reciprocal axes of the conventional cell. After ≡ comes the shortest equivalent one.", "The remaining notes are on the crystal's structure and ground state.", "r²SCAN can give a metal moments that are too large, or that the real one lacks, and can choose the wrong order."], "caution": "Some of these results are doubtful; see the notes after them.", "values": {"has_imaginary_modes": false, "highest_frequency_cm-1": 312, "optical_frequencies_at_gamma_cm-1": [58, 68, 68, 69, 71, 74, 79, 80, 81, 83, 86, 95, 95, 100, 101, 104, 104, 108, 109, 115, 119, 123, 124, 129, 129, 130, 131, 134, 136, 137, 139, 140, 142, 142, 150, 151, 151, 155, 158, 159, 159, 161, 164, 164, 164, 164, 165, 167, 168, 171, 172, 173, 175, 177, 178, 178, 179, 180, 180, 182, 183, 184, 185, 186, 187, 187, 194, 196, 196, 199, 207, 209, 213, 215, 225, 225, 229, 289, 289, 309, 312], "frequencies_at_zone_boundary_cm-1": {"q = (1/2, 1/2, 0)": [33, 43, 47, 51, 54, 61, 62, 70, 73, 79, 86, 91, 93, 95, 96, 101, 106, 106, 107, 108, 109, 110, 112, 114, 117, 118, 121, 123, 124, 126, 127, 128, 131, 137, 139, 139, 140, 142, 147, 147, 149, 151, 151, 155, 158, 160, 161, 161, 164, 165, 167, 169, 169, 170, 170, 174, 175, 177, 177, 180, 180, 183, 183, 185, 186, 189, 190, 191, 192, 194, 196, 197, 199, 211, 212, 214, 216, 216, 224, 228, 289, 289, 310, 310], "q = (0, 0, 1/2)": [42, 42, 43, 43, 59, 59, 77, 77, 77, 77, 80, 80, 87, 87, 91, 91, 94, 94, 110, 110, 116, 116, 117, 117, 119, 119, 126, 126, 129, 129, 131, 131, 136, 136, 138, 138, 147, 147, 152, 152, 156, 156, 158, 158, 159, 159, 162, 162, 167, 167, 169, 169, 172, 172, 174, 174, 179, 179, 179, 179, 182, 182, 182, 182, 186, 186, 190, 190, 193, 193, 196, 196, 207, 207, 215, 215, 216, 216, 226, 226, 289, 289, 311, 311], "q = (1, 0, 0) ≡ (0, 1, 0)": [43, 49, 50, 51, 57, 67, 68, 68, 68, 69, 73, 79, 91, 92, 97, 99, 100, 101, 104, 108, 108, 109, 111, 114, 115, 121, 127, 128, 130, 132, 133, 135, 138, 138, 140, 141, 143, 143, 146, 147, 151, 151, 153, 154, 156, 161, 161, 163, 163, 166, 167, 170, 172, 172, 174, 176, 176, 179, 180, 181, 182, 182, 185, 186, 187, 188, 188, 189, 191, 192, 195, 199, 200, 207, 212, 213, 214, 224, 227, 229, 289, 289, 309, 311], "q = (1/2, 1/2, 1/2)": [48, 48, 54, 54, 60, 60, 63, 63, 76, 76, 86, 86, 87, 87, 96, 96, 102, 102, 108, 108, 117, 117, 119, 119, 122, 122, 125, 125, 130, 130, 131, 131, 136, 136, 138, 138, 143, 143, 147, 147, 148, 148, 150, 150, 157, 157, 158, 158, 163, 163, 166, 166, 171, 171, 174, 174, 177, 177, 182, 182, 183, 183, 184, 184, 188, 188, 190, 190, 192, 192, 197, 197, 207, 207, 213, 213, 217, 217, 224, 224, 289, 289, 311, 311], "q = (1, 0, 1/2) ≡ (0, 1, 1/2)": [51, 51, 54, 54, 58, 58, 68, 68, 70, 70, 82, 82, 84, 84, 94, 94, 98, 98, 109, 109, 114, 114, 119, 119, 121, 121, 124, 124, 134, 134, 135, 135, 136, 136, 140, 140, 147, 147, 147, 147, 151, 151, 154, 154, 158, 158, 164, 164, 164, 164, 167, 167, 173, 173, 177, 177, 178, 178, 179, 179, 181, 181, 185, 185, 187, 187, 188, 188, 192, 192, 193, 193, 210, 210, 214, 214, 214, 214, 226, 226, 289, 289, 312, 312]}, "dispersion_cm-1": {"(ζ, 0, 0)": {"ζ = 0": [0, 0, 0, 58, 68, 68, 69, 71, 74, 79, 80, 81, 83, 86, 95, 95, 100, 101, 104, 104, 108, 109, 115, 119, 123, 124, 129, 129, 130, 131, 134, 136, 137, 139, 140, 142, 143, 150, 151, 151, 155, 158, 159, 159, 161, 163, 164, 164, 164, 165, 167, 168, 171, 172, 173, 175, 177, 177, 178, 179, 180, 180, 183, 183, 184, 185, 186, 187, 187, 194, 196, 196, 199, 207, 209, 213, 215, 225, 225, 229, 289, 289, 309, 312], "ζ = 1/2*": [38, 41, 44, 52, 56, 57, 64, 70, 73, 74, 87, 90, 95, 96, 99, 101, 103, 105, 107, 109, 110, 110, 112, 116, 118, 120, 121, 121, 125, 127, 127, 127, 132, 135, 135, 141, 142, 142, 146, 147, 148, 149, 154, 155, 155, 159, 160, 163, 163, 163, 165, 170, 171, 172, 173, 173, 176, 178, 179, 180, 182, 182, 183, 183, 187, 188, 188, 189, 194, 195, 196, 197, 199, 211, 212, 214, 216, 216, 224, 228, 289, 289, 310, 310], "ζ = 1": [43, 49, 50, 51, 57, 67, 68, 68, 68, 69, 73, 79, 91, 92, 97, 99, 100, 101, 104, 108, 108, 109, 111, 114, 115, 121, 127, 128, 130, 132, 133, 135, 138, 138, 140, 141, 143, 143, 146, 147, 151, 151, 153, 154, 156, 161, 161, 163, 163, 166, 167, 170, 172, 172, 174, 176, 176, 179, 180, 181, 182, 182, 185, 186, 187, 188, 188, 189, 191, 192, 195, 199, 200, 207, 212, 213, 214, 224, 227, 229, 289, 289, 309, 311]}, "(0, ζ, 0)": {"ζ = 0": [0, 0, 0, 58, 68, 68, 69, 71, 74, 79, 80, 81, 83, 86, 95, 95, 100, 101, 104, 104, 108, 109, 115, 119, 123, 124, 129, 129, 130, 131, 134, 136, 137, 139, 140, 142, 143, 150, 151, 151, 155, 158, 159, 159, 161, 163, 164, 164, 164, 165, 167, 168, 171, 172, 173, 175, 177, 177, 178, 179, 180, 180, 183, 183, 184, 185, 186, 187, 187, 194, 196, 196, 199, 207, 209, 213, 215, 225, 225, 229, 289, 289, 309, 312], "ζ = 1/2*": [23, 27, 46, 57, 63, 65, 68, 70, 71, 72, 78, 82, 83, 85, 98, 99, 100, 101, 102, 103, 105, 109, 116, 118, 125, 128, 129, 130, 130, 132, 133, 134, 134, 137, 137, 144, 146, 146, 150, 150, 150, 154, 154, 157, 158, 160, 162, 164, 164, 165, 167, 169, 172, 172, 174, 175, 176, 178, 180, 181, 181, 183, 184, 185, 185, 186, 187, 188, 188, 193, 195, 197, 200, 208, 210, 213, 215, 224, 226, 229, 289, 289, 309, 311], "ζ = 1": [43, 49, 50, 51, 57, 67, 68, 68, 68, 69, 73, 79, 91, 92, 97, 99, 100, 101, 104, 108, 108, 109, 111, 114, 115, 121, 127, 128, 130, 132, 133, 135, 138, 138, 140, 141, 143, 143, 146, 147, 151, 151, 153, 154, 156, 161, 161, 163, 163, 166, 167, 170, 172, 172, 174, 176, 176, 179, 180, 181, 182, 182, 185, 186, 187, 188, 188, 189, 191, 192, 195, 199, 200, 207, 212, 213, 214, 224, 227, 229, 289, 289, 309, 311]}, "(0, 0, ζ)": {"ζ = 0": [0, 0, 0, 58, 68, 68, 69, 71, 74, 79, 80, 81, 83, 86, 95, 95, 100, 101, 104, 104, 108, 109, 115, 119, 123, 124, 129, 129, 130, 131, 134, 136, 137, 139, 140, 142, 143, 150, 151, 151, 155, 158, 159, 159, 161, 163, 164, 164, 164, 165, 167, 168, 171, 172, 173, 175, 177, 177, 178, 179, 180, 180, 183, 183, 184, 185, 186, 187, 187, 194, 196, 196, 199, 207, 209, 213, 215, 225, 225, 229, 289, 289, 309, 312], "ζ = 1/4*": [22, 24, 43, 57, 58, 62, 68, 73, 76, 77, 79, 81, 86, 88, 89, 93, 94, 107, 108, 108, 111, 115, 117, 119, 123, 126, 126, 128, 129, 129, 129, 133, 135, 137, 137, 141, 141, 151, 152, 152, 155, 155, 157, 160, 161, 161, 161, 165, 167, 167, 168, 169, 171, 172, 174, 175, 176, 177, 178, 179, 179, 180, 182, 184, 185, 186, 187, 190, 191, 191, 195, 199, 201, 207, 212, 214, 215, 222, 225, 228, 289, 289, 310, 312], "ζ = 1/2": [42, 42, 43, 43, 59, 59, 77, 77, 77, 77, 80, 80, 87, 87, 91, 91, 94, 94, 110, 110, 116, 116, 117, 117, 119, 119, 126, 126, 129, 129, 131, 131, 136, 136, 138, 138, 147, 147, 152, 152, 156, 156, 158, 158, 159, 159, 162, 162, 167, 167, 169, 169, 172, 172, 174, 174, 179, 179, 179, 179, 182, 182, 182, 182, 186, 186, 190, 190, 193, 193, 196, 196, 207, 207, 215, 215, 216, 216, 226, 226, 289, 289, 311, 311]}}, "density_of_states": {"bin_width_cm-1": 20, "percent_of_modes": [0, 1, 5, 6, 7, 9, 13, 13, 15, 16, 6, 3, 0, 0, 2, 2]}, "mean_frequency_cm-1": 150, "mean_frequency_by_element_cm-1": {"Zr": 131, "V": 170, "S": 248}, "debye_temperature_of_the_mean_frequency_K": 289, "widest_gap_cm-1": 59, "branch_groups": [{"branches": 80, "range_cm-1": [0, 230], "kinetic_energy_percent": {"Zr": 67, "V": 30}}, {"branches": 2, "range_cm-1": [289, 289], "kinetic_energy_percent": {"S": 80, "Zr": 20}}, {"branches": 2, "range_cm-1": [309, 312], "kinetic_energy_percent": {"S": 85, "Zr": 15}}], "zero_point_energy_meV_per_atom": 28.0, "vibrational_free_energy_meV_per_atom": {"50 K": 27, "100 K": 23, "200 K": 2, "298 K": -29, "600 K": -170, "1000 K": -417}, "vibrational_entropy_J_per_K_mol_atoms": {"50 K": 3.8, "100 K": 12.5, "200 K": 26.4, "298 K": 35.7, "600 K": 52.7, "1000 K": 65.3}, "isochoric_heat_capacity_J_per_K_mol_atoms": {"50 K": 7.9, "100 K": 17.0, "200 K": 22.4, "298 K": 23.7, "600 K": 24.6, "1000 K": 24.8}, "isochoric_specific_heat_at_298_K_J_per_g_K": 0.315, "mean_on_site_force_constant_N_per_m": {"Zr": 105, "V": 91, "S": 125}, "rms_displacement_along_one_axis_at_298_K_Å": {"Zr": 0.097, "V": 0.092, "S": 0.092}, "rms_displacement_along_one_axis_at_0_K_Å": {"Zr": 0.041, "V": 0.047, "S": 0.05}, "rms_displacement_by_axis_at_298_K_Å": {"Zr": {"a": 0.092, "b": 0.098, "c": 0.1}, "V": {"a": 0.093, "b": 0.093, "c": 0.091}, "S": {"a": 0.099, "b": 0.097, "c": 0.08}}}, "structure": {"cell": {"a": 8.376, "b": 15.443, "c": 8.609}, "sites": [["Zr", "4c", 0, 0.4458, 0.25], ["Zr", "8f", 0, 0.194, 0.5391], ["Zr", "8g", 0.1947, 0.2681, 0.25], ["Zr", "16h", 0.1984, 0.4045, 0.5568], ["V", "4a", 0, 0, 0], ["V", "4c", 0, 0.1008, 0.25], ["V", "8g", 0.1631, 0.9488, 0.25], ["S", "4c", 0, 0.6842, 0.25]], "relaxed_in": "r²SCAN", "starting_structure": "a calculated one from the Materials Project"}, "ground_state": {"method": "r²SCAN", "program": "dft", "energy_above_hull_meV_per_atom": 44, "magnetic_order": "antiferromagnetic", "kind_of_order_is_decided_in_this_method": false}, "notes_on_the_results": {"notes": ["Those differ slightly, which adds to the error of any difference between the runs, and can by itself fail a check.", "The zone's boundary is listed only where a wave doubles the cell. The softest mode there has 79% of its kinetic energy on Zr and 17% on V. Zr moves furthest.", "The forces are those of its calculated antiferromagnetic order at 0 K.", "The remaining notes are on the crystal's structure and ground state.", "The crystal's relaxation began in space group P6_3/mmc with 28 atoms in the primitive cell, and didn't keep that symmetry.", "The magnetic order is undecided, since the lowest states are too close to rank with confidence."]}, "run_times": {"this_property": ["r²SCAN single point, 38 runs (56 atoms, 64 k-points, spin-polarised): 3.1 to 24 min each on 16 vCPUs, summing to 6.2 h.", "r²SCAN single point, 71 runs (112 atoms, 32 k-points, spin-polarised): 4.5 to 26 min each on 32 vCPUs, summing to 12 h.", "r²SCAN single point, 5 runs (56 atoms, 64 k-points, spin-polarised): 40 to 64 min each on 16 vCPUs, summing to 4.4 h.", "phonopy, phonon spectrum and thermal properties from given force constants (28 atoms): 3 s on 4 vCPUs (AMD EPYC).", "phonopy, phonon density of states from given force constants (28 atoms): 2 s on 4 vCPUs (AMD EPYC).", "phonopy, phonon dispersion from given force constants (28 atoms): 1 s on 4 vCPUs (AMD EPYC).", "Together these used 562 vCPU-hours."]}}